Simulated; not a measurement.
{"formula": "TlGdMnSe3", "space_group": "Cmcm", "property": "band gap", "method": {"name": "HSE06, without phonons or spin–orbit coupling, but for the values that name the coupling", "program": "dft", "known_error": "In our tests on 44 magnetic insulators of 3d metals, HSE06 missed the measured gap, mostly an edge of absorption, by 0.7 eV on average, and was usually too wide."}, "notes": ["Whether the gap is direct is judged in the zone of the magnetic cell, which is twice as large as the crystal's primitive cell and folds its bands.", "That is with the moments along c, and is only an estimate, since a magnet's band edges may be other states in the two methods.", "The remaining notes are on the crystal's structure and ground state.", "r²SCAN+rVV10 can choose the wrong magnetic order, or give one to a crystal that really has none."], "caution": "The crystal's structure or ground state is in some doubt; see the notes after the results.", "values": {"band_gap_eV": 2.44, "gap_type": "indirect", "least_direct_gap_eV": 2.56, "band_gap_with_spin_orbit_eV": 2.4}, "structure": {"cell": {"a": 4.16, "b": 14.211, "c": 11.08}, "sites": [["Tl", "4c", 0, 0.2531, 0.25], ["Gd", "4a", 0, 0, 0], ["Mn", "4c", 0, 0.5421, 0.25], ["Se", "4c", 0, 0.9375, 0.25], ["Se", "8f", 0, 0.3666, 0.5594]], "relaxed_in": "r²SCAN+rVV10", "starting_structure": "a calculated one from the Open Quantum Materials Database"}, "ground_state": {"method": "r²SCAN+rVV10", "program": "dft", "energy_above_hull_meV_per_atom": 34, "band_gap_eV": 1.77, "band_gap_with_spin_orbit_eV": 1.73, "magnetic_order": "antiferromagnetic"}, "notes_on_the_results": {"notes": ["The gap with spin–orbit coupling is HSE06's, less the 0.04 eV that the coupling takes from the gap in r²SCAN+rVV10 on this structure.", "The remaining notes are on the crystal's structure and ground state.", "In its magnetic order, a distortion shifts atoms by up to 0.01 Å, which is averaged out in the structure that is given."]}, "run_times": {"this_property": ["HSE06 single point with band energies (24 atoms, 12 k-points, bands at 10 k-points, spin-polarised): 4.2 min on 32 vCPUs (Intel Xeon)."]}}